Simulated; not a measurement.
{"series": "Substitutional N at the Lomer edge dislocation in diamond-cubic elements", "what_changes": "the host", "about": "These values are gathered from the members' own records, and the series may have further members that aren't given here. A pair of members is compared in the methods that have both. The methods disagree on it if two put it in opposite orders, each by more than any stated margin, and it's otherwise too close to tell if one is within that margin. Signs are counted likewise. A percentage is null where the mean size is within the margin. Agreement between methods doesn't show that they're right.", "quantities": [{"quantity": "the binding energy at the best place found, with the Fermi level at mid-gap unless a note says otherwise, in eV (positive for attraction)", "methods_and_checks": ["Plane-wave PAW DFT, on periodic arrays of dislocations 1 to 4 nm apart. r²SCAN relaxed the structures, and the other methods are single points. This kind of calculation missed its small check against measurements. In Si, r²SCAN binds neutral O 44% and neutral B 90% more strongly than measured, and neutral Au 53% more weakly, though measurements average over sites. A weaker check of sites, mostly against images of nitride alloys, passed with 9 of 10: in eight cases in GaN, AlN and diamond (four from one experiment) r²SCAN puts the solute on the observed side of the core, as its size alone would, and in GaN it picks the dislocation that gathers more Al, but not the one that gathers more Mg. Binding energies in other hosts, and the charge levels, are unchecked."], "members": [{"member": "diamond", "note": "Its charge is 0 at the core and +1 in the perfect crystal. Its record lists other doubts."}, {"member": "Si", "note": "Its charge is +1 at the core and 0 in the perfect crystal. Its record lists doubts.", "r²SCAN": 2.24, "HSE06": 2.44, "dielectric-dependent r²SCAN hybrid": 2.29}, {"member": "Ge", "note": "Its charge is +1 at the core and +1 in the perfect crystal. Its Fermi level is 12% of the way up the gap. In r²SCAN the clean cell would itself take up charge at that Fermi level, so the neutral line isn't the true reference there. Its record lists other doubts.", "r²SCAN": 2.02, "HSE06": 2.14, "dielectric-dependent r²SCAN hybrid": 2.08}]}]}